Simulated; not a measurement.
{"layers_of": "NH3", "formula": "H3N", "series": "Only the coverage changes.", "face": "Ru(10-15)", "about": "Part of a network of reactions for the thermal atomic layer deposition of Ru on itself. The slab was cut from the crystal at rev-vdW-DF2's lattice (a = 2.711, c = 4.276 Å), and is 7.2 Å thick, with its lowest 50% of atoms held. It has narrow (0001) terraces, between steps of both close-packed sorts. In rev-vdW-DF2's tests of this slab with Cl, CO and an adatom, a finer k-mesh than the energies' moved an energy of adsorption by up to 0.01 eV (0.6%), a wider cell (where the site was the same) by 0.01 eV (0.6%), and more held layers by 0.13 eV (7.0%), where the percentages are of those energies' mean size.", "method": "Plane-wave PAW DFT in our DFT code. rev-vdW-DF2 made the structures and vibrations, from starts that learned potentials proposed, and r²SCAN+rVV10, optB88-vdW and RPBE are single points on those structures. optB88-vdW is close kin to rev-vdW-DF2, so their agreement shows little. RPBE has no dispersion, so it binds large fragments too weakly, to the slab and to each other. A star marks what is adsorbed. Energies are electronic, with no zero-point energy unless they say so. PET-MAD ran with D3 dispersion. The slab is Ru80, with its lowest 40 atoms held, in a cell of 1.35 nm² by 22.5 Å, with a dipole correction. Its k-mesh is 2×2 shifted for structures and 3×3 for energies, which are extrapolated from a Gaussian smearing of 0.2 eV. Each energy had a search for lower electronic states. rev-vdW-DF2's also tested for a magnet, and the other methods have spin only where it found one. Each layer is the lowest that was found with every copy whole and touching the slab, and with no atom of the slab over about 1.8 Å from its site. It has to repeat with the cell, so an order that doesn't fit is missed. Copies may not come within bonding distance, of about 1.25 single bonds, except by metal, Si or B atoms, or as bare P. Nothing here tests a layer against breaking up, or against a compound of the film.", "known_errors": ["Against 9 binding energies of H, O and small molecules on Ru, Rh and Ir, derived from measurements, the mean absolute error was 0.33 eV (29% of the mean size) in rev-vdW-DF2, 0.49 (43%) in r²SCAN+rVV10, 0.33 (29%) in optB88-vdW and 0.29 (25%) in RPBE. In rev-vdW-DF2, all of them were too strong. RPBE's error is mostly that of NH₃ and two alkanes, which it binds too weakly or not at all. In rev-vdW-DF2, 7 differences between them of over 0.2 eV (0.61 on average) were 25% off, and 100% had the right sign. So rev-vdW-DF2 missed our pass mark (0.2 eV and 25%, with differences under 50% off and 85% right in sign). Trends between faces are barely tested. No measured case had a halogen, a precursor or a large ligand, or was on Mo or a compound.", "Against the 7 densest layers seen in vacuum on Ru and Rh, the mean absolute error was 0.10 of a layer (17% of the mean size) in rev-vdW-DF2, 0.14 (23%) in r²SCAN+rVV10, 0.10 (17%) in optB88-vdW and 0.08 (14%) in RPBE. Ours end where one more molecule binds by under 30 kT, partly at assumed temperatures, and Cl's and Br's were 56% and 31% too dense in rev-vdW-DF2, though slow sticking may limit the measured ones. Against 2 measured falls of binding with coverage on Ru, the mean absolute error was 0.18 eV (41% of the mean size) in rev-vdW-DF2, 0.15 (34%) in r²SCAN+rVV10, 0.18 (40%) in optB88-vdW and 0.07 (16%) in RPBE. So rev-vdW-DF2 met our pass mark (20% in the layers, and 0.2 eV and 50% in the falls). No measured case was of a large ligand, or on Mo or a compound.", "For 42 random fragments and faces, a search twice as long from another seed differed by 0.010 eV a copy on average over 216 counts (4% of their mean change with coverage), and 0.24 at worst, where no atom of the slab had moved by over 0.8 Å. Where one had, it was 0.037 eV a copy on average over 69 counts (11% of their mean change with coverage), and 0.23 at worst.", "In 54 random cases with no spin in the narrower cells, VASP's r²SCAN+rVV10 gave the changes in a copy's mean energy with coverage within 0.011 eV of this program's on average (2.4% of their mean size), and 0.05 eV at worst."], "search": "At each count the learned potential PET-MAD began 64 to 96 relaxations, of ordered and random arrangements and of changes to the lowest. Another learned potential also ranked the lowest, with short anneals. DFT relaxed up to 5 of each count, and a lower one may exist.", "reaction": "NH3(g) → NH3*", "how_to_read": "A further copy's energy is the mean for those added since the row before. Structures have z from the clean slab's highest atom, and leave out H. Distances between copies leave out H. Only the last listed copy vibrates, with everything else still, and it needn't be a typical one.", "clean_face_in_rev-vdW-DF2": {"sides_Å": [[12.57, 0.0], [-1.17, 10.78]], "repeats_of_its_smallest_cell": 4, "work_function_eV": 4.87, "highest_atoms_Å": "Ru 11.09 9.38 -2.29; Ru 11.38 6.69 -2.30; Ru 11.67 3.99 -2.30; Ru 11.97 1.30 -2.30; Ru 3.05 8.51 -1.58; Ru 3.34 5.82 -1.58; Ru 3.63 3.12 -1.58; Ru 3.93 0.43 -1.58; Ru 9.04 7.80 -1.49; Ru 9.34 5.10 -1.49; Ru 9.63 2.41 -1.49; Ru 8.75 10.49 -1.49; Ru 0.99 6.92 -0.91; Ru 1.29 4.23 -0.91; Ru 1.58 1.53 -0.91; Ru 0.70 9.62 -0.91; Ru 6.67 8.90 -0.76; Ru 6.97 6.21 -0.76; Ru 7.26 3.52 -0.76; Ru 7.55 0.82 -0.76; Ru 11.30 8.04 -0.15; Ru 11.60 5.35 -0.15; Ru 11.89 2.65 -0.15; Ru 11.01 10.74 -0.15; Ru 4.74 7.33 0.00; Ru 5.03 4.64 0.00; Ru 5.32 1.94 0.00; Ru 4.44 10.03 0.00"}, "layers": [{"copies": 1, "per_nm²": 0.7, "each_further_copy_eV": {"rev-vdW-DF2": -1.35, "r²SCAN+rVV10": -1.48, "optB88-vdW": -1.33, "RPBE": -0.85, "range": "0.63 eV, 50% of their mean size (0.15 eV without RPBE)", "signs": "agree"}, "in_rev-vdW-DF2": {"copies_by_their_bonds": {"N to 1 Ru": 1}, "bonds_to_the_slab_Å": {"N–Ru": "2.18"}, "mean_bader_charge_e": 0.13, "work_function_eV": 4.26, "largest_move_of_a_slab_atom_Å": 0.05, "the_last_copy's_wavenumbers_cm-1": "58 72 98 347 570 585 1156 1567 1580 3306 3400 3438", "structure_Å": "N 10.79 2.53 1.77"}}, {"copies": 4, "per_nm²": 3.0, "each_further_copy_eV": {"rev-vdW-DF2": -1.09, "r²SCAN+rVV10": -1.21, "optB88-vdW": -1.08, "RPBE": -0.57, "range": "0.64 eV, 65% of their mean size (0.13 eV without RPBE)", "signs": "agree"}, "mean_of_all_copies_eV": {"rev-vdW-DF2": -1.16, "r²SCAN+rVV10": -1.28, "optB88-vdW": -1.14, "RPBE": -0.64}, "in_rev-vdW-DF2": {"copies_by_their_bonds": {"N to 1 Ru": 4}, "bonds_to_the_slab_Å": {"N–Ru": "2.19 to 2.21"}, "to_the_nearest_other_copy_Å": "5.41 to 5.42", "mean_bader_charge_e": 0.08, "work_function_eV": 3.02, "largest_move_of_a_slab_atom_Å": 0.06, "the_last_copy's_wavenumbers_cm-1": "91 95 101 337 561 583 1125 1552 1569 3272 3367 3429", "structure_Å": "N 3.62 4.48 1.75; N 3.03 9.87 1.75; N 10.01 7.90 1.67; N 10.60 2.52 1.66"}}, {"copies": 6, "per_nm²": 4.4, "each_further_copy_eV": {"rev-vdW-DF2": -0.76, "r²SCAN+rVV10": -0.85, "optB88-vdW": -0.76, "RPBE": -0.23, "range": "0.62 eV, 95% of their mean size (0.09 eV without RPBE)", "signs": "agree"}, "mean_of_all_copies_eV": {"rev-vdW-DF2": -1.02, "r²SCAN+rVV10": -1.13, "optB88-vdW": -1.02, "RPBE": -0.5}, "in_rev-vdW-DF2": {"copies_by_their_bonds": {"N to 1 Ru": 6}, "bonds_to_the_slab_Å": {"N–Ru": "2.21 to 2.23"}, "to_the_nearest_other_copy_Å": "3.35 to 3.52", "mean_bader_charge_e": 0.04, "work_function_eV": 2.4, "largest_move_of_a_slab_atom_Å": 0.06, "the_last_copy's_wavenumbers_cm-1": "92 111 131 308 518 534 1066 1554 1571 3260 3376 3407", "structure_Å": "N -0.98 8.06 2.07; N 3.54 4.55 1.71; N 9.59 10.72 1.60; N 10.21 5.04 1.60; N 2.98 9.79 1.71; N 5.94 2.01 2.15"}}, {"copies": 8, "per_nm²": 5.9, "each_further_copy_eV": {"rev-vdW-DF2": -0.68, "r²SCAN+rVV10": -0.74, "optB88-vdW": -0.68, "RPBE": -0.14, "range": "0.60 eV, 107% of their mean size (0.06 eV without RPBE)", "signs": "agree"}, "mean_of_all_copies_eV": {"rev-vdW-DF2": -0.94, "r²SCAN+rVV10": -1.04, "optB88-vdW": -0.93, "RPBE": -0.41}, "in_rev-vdW-DF2": {"copies_by_their_bonds": {"N to 1 Ru": 8}, "bonds_to_the_slab_Å": {"N–Ru": "2.22 to 2.25"}, "to_the_nearest_other_copy_Å": "3.29 to 3.49", "mean_bader_charge_e": 0.0, "work_function_eV": 2.13, "largest_move_of_a_slab_atom_Å": 0.05, "the_last_copy's_wavenumbers_cm-1": "124 135 186 298 544 560 1107 1530 1564 3191 3273 3354", "structure_Å": "N 5.08 10.10 2.15; N 3.82 1.78 1.70; N 5.67 4.70 2.15; N 3.23 7.17 1.70; N 11.62 8.09 2.07; N 9.53 10.59 1.56; N 12.20 2.70 2.07; N 10.12 5.20 1.56"}}, {"copies": 10, "per_nm²": 7.4, "each_further_copy_eV": {"rev-vdW-DF2": -0.26, "r²SCAN+rVV10": -0.32, "optB88-vdW": -0.26, "RPBE": 0.44, "range": "0.76 eV, 238% of their mean size (0.06 eV without RPBE)", "signs": "differ, but only by RPBE's"}, "mean_of_all_copies_eV": {"rev-vdW-DF2": -0.8, "r²SCAN+rVV10": -0.89, "optB88-vdW": -0.8, "RPBE": -0.24}, "in_rev-vdW-DF2": {"copies_by_their_bonds": {"N to 1 Ru": 10}, "bonds_to_the_slab_Å": {"N–Ru": "2.22 to 2.26"}, "to_the_nearest_other_copy_Å": "3.11 to 3.29", "mean_bader_charge_e": -0.03, "work_function_eV": 2.21, "largest_move_of_a_slab_atom_Å": 0.08, "the_last_copy's_wavenumbers_cm-1": "136 159 284 324 537 611 971 1522 1544 3114 3282 3364", "structure_Å": "N 0.27 0.21 2.02; N 4.93 7.37 2.24; N 2.86 9.86 1.68; N 7.84 6.16 1.31; N -0.31 5.59 2.02; N 3.45 4.47 1.68; N 10.90 2.80 1.88; N 5.51 1.98 2.24; N 10.32 8.19 1.88; N 8.42 0.77 1.31"}}, {"copies": 12, "per_nm²": 8.9, "each_further_copy_eV": {"rev-vdW-DF2": 0.14, "r²SCAN+rVV10": 0.06, "optB88-vdW": 0.13, "RPBE": 0.95, "range": "0.89 eV, 278% of their mean size (0.08 eV without RPBE)", "signs": "agree"}, "mean_of_all_copies_eV": {"rev-vdW-DF2": -0.64, "r²SCAN+rVV10": -0.73, "optB88-vdW": -0.64, "RPBE": -0.04}, "in_rev-vdW-DF2": {"copies_by_their_bonds": {"N to 1 Ru": 12}, "bonds_to_the_slab_Å": {"N–Ru": "2.21 to 2.30"}, "to_the_nearest_other_copy_Å": "2.91 to 3.21", "mean_bader_charge_e": -0.05, "work_function_eV": 2.32, "largest_move_of_a_slab_atom_Å": 0.17, "the_last_copy's_wavenumbers_cm-1": "159 196 285 304 504 585 1055 1512 1552 3069 3224 3347", "structure_Å": "N 11.35 5.73 2.15; N 9.27 10.23 1.43; N 5.23 7.74 2.23; N 8.37 3.46 1.24; N -0.50 10.79 2.01; N 1.60 7.04 1.26; N 5.00 4.60 2.32; N 11.47 2.52 2.08; N 1.99 4.02 1.21; N 2.92 10.07 1.71; N 5.97 1.67 2.20; N 7.96 6.51 1.27"}}], "denser_layers": "With 13 copies PET-MAD's relaxations left no such layer: a copy rose out of contact with the slab (32 starts). DFT didn't try that count. So the last row is where the search ended, and a real layer may saturate before or after it.", "lower_structures": ["In rev-vdW-DF2, with 12 in the cell, a start in which a copy rose out of contact with the slab ended 0.72 eV a cell lower, so that layer is at best metastable."], "whether_the_methods_agree_on_further_copies": {"margin_eV": 0.05, "on_each_member's_sign": {"agree": 5, "disagree": 1}, "on_each_pair's_order": {"agree": 15, "disagree": 0}}, "at_equilibrium": {"about": "Which of these counts, or none, has the lowest free energy under 10 Pa of NH3 as an ideal gas. Every copy is given the last one's harmonic vibrations, or the nearest row's where that copy isn't bound as most are, with modes under 50 cm⁻¹ raised to that. The entropy of their arrangement is left out, so it's rough, and it says nothing of how fast the layer forms, or of whether it reacts instead.", "°C": [200, 300, 400], "copies": {"rev-vdW-DF2": [1, 1, 0], "r²SCAN+rVV10": [4, 1, 0], "optB88-vdW": [1, 1, 0], "RPBE": [0, 0, 0]}, "the_next_lowest_in_rev-vdW-DF2": ["4, at +0.11 eV a cell", "0, at +0.04 eV a cell", "1, at +0.17 eV a cell"]}, "doubts": ["Some of these results are doubtful; see the notes after them."], "notes_on_the_results": {"doubts": ["The layer of 10 had the program's warning on its electronic state: density in vacuum.", "The layer of 12 had the program's warning on its electronic state: density in vacuum."]}, "run_times": ["a search for a fragment's layers with the learned potential PET-MAD (144 atoms): 2,985 s on 16 vCPUs (AMD EPYC).", "anneals by molecular dynamics, and relaxations with a learned potential, and not DFT, 6 runs (84 to 128 atoms): 95 to 141 s each on one shared H100.", "relaxations with a learned potential, and not DFT, 6 runs (84 to 128 atoms): 1 to 2 s each on one shared H100.", "rev-vdW-DF2 relaxation of a slab in our DFT code, 26 runs (80 to 128 atoms): 45 to 398 s each on 16 vCPUs (AMD EPYC).", "rev-vdW-DF2 single point on a slab in our DFT code, with a search for lower electronic states, 8 runs (80 to 128 atoms): 29 to 639 s each on 16 vCPUs (AMD EPYC).", "r²SCAN+rVV10 single point on a slab in our DFT code, with a search for lower electronic states, 7 runs (80 to 128 atoms): 156 to 351 s each on 16 vCPUs (AMD EPYC).", "optB88-vdW single point on a slab in our DFT code, with a search for lower electronic states, 7 runs (80 to 128 atoms): 48 to 122 s each on 16 vCPUs (AMD EPYC).", "RPBE single point on a slab in our DFT code, with a search for lower electronic states, 7 runs (80 to 128 atoms): 37 to 75 s each on 16 vCPUs (AMD EPYC, Intel Xeon).", "rev-vdW-DF2 force constants of an adsorbate by finite differences in our DFT code, 6 runs (84 to 128 atoms): 451 to 653 s each on 16 vCPUs (AMD EPYC, Intel Xeon)."]}